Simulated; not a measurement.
{"formula": "BaPbCl4", "space_group": "P4/mmm", "property": "refractive index and optical absorption", "method": {"name": "r²SCAN+rVV10 by independent particles, moved to HSE06's gap, without excitons, local fields, phonons or spin–orbit coupling", "program": "dft", "known_error": "In our tests on 54 crystals with direct gaps over 1.2 eV, it missed the refractive index measured below the gap by 3% on average, while Abbe numbers were about a quarter too high, and absorption near the edge was often only half the measured."}, "notes": ["If p, d or f levels of Pb form a band edge, spin–orbit coupling mixes them, which can shrink the spread between polarisations.", "The onsets share the error of HSE06's gap. In our tests on ten halides of Tl or Pb, HSE06 without spin–orbit coupling missed the measured gap by 0.3 eV on average, either way.", "In our tests on five halides of Tl or Pb, HSE06's gap with the coupling was 0.4 to 1.0 eV narrower than the measured one.", "The remaining notes are on the crystal's structure and ground state.", "Without spin–orbit coupling, the gap in r²SCAN+rVV10 of a halide of Tl or Pb is typically about 10% too narrow.", "With spin–orbit coupling a gap in r²SCAN+rVV10 is usually too narrow, so it needn't be nearer the real one than the gap without."], "caution": "Some of these results are doubtful; see the notes after them.", "structure": {"cell": {"a": 5.028, "c": 7.146}, "sites": [["Ba", "1a", 0, 0, 0], ["Pb", "1d", 0.5, 0.5, 0.5], ["Cl", "4i", 0, 0.5, 0.2606]], "relaxed_in": "r²SCAN+rVV10", "starting_structure": "a calculated one from the Alexandria database"}, "values": {"refractive_index_at_long_wavelengths": 1.89, "electronic_permittivity": 3.58, "refractive_index_at_589_nm": 1.94, "refractive_index_at_589_nm_by_polarisation": {"across c": 1.94, "along c": 1.93}, "birefringence_at_long_wavelengths": 0.005, "birefringence_at_589_nm": 0.006, "abbe_number": 28, "onset_of_direct_absorption_at_1_per_μm_eV": 4.82, "onset_above_band_gap_eV": 0.59, "onset_of_direct_absorption_at_10_per_μm_eV": 5.5, "direct_absorption_at_589_nm_per_μm": 0, "efficiency_of_an_ideal_solar_cell_0.5_μm_thick_by_direct_absorption_percent": 0.0}, "ground_state": {"method": "r²SCAN+rVV10", "program": "dft", "energy_above_hull_meV_per_atom": 33, "magnetic_order": "none"}, "notes_on_the_results": {"notes": ["Every transition is moved up by 0.76 eV, which makes the least direct gap 4.79 eV, as in HSE06. The band gap in HSE06 is 4.23 eV, and without phonons nothing is absorbed between the two.", "The transition across r²SCAN+rVV10's least direct gap, at Z, is allowed: its Kane energy 2|p|²/m is 2.70 eV, as a mean over polarisations (4.1 across c and 0.00 along c). That is summed over the 2 transitions within about 0.03 eV of the lowest.", "Some polarisation reaches 1 per μm at 4.81 eV, and at 5.15 eV all of them do, a spread of 0.34 eV. By axis, it is first reached at 4.81 eV across c and 5.15 eV along c.", "Up to 12 eV, the mean ε₂, smoothed by 0.1 eV, has peaks of 8.4 at 6.5 eV, 4.3 at 9.5 eV and 3.4 at 11.2 eV.", "Spin–orbit coupling, which is left out, narrows the least direct gap by 0.49 eV, and may move the onsets by as much."]}, "run_times": {"this_property": ["HSE06 single point (6 atoms, 32 k-points): 8 s on 16 vCPUs (Intel Xeon).", "r²SCAN+rVV10 single point with independent-particle optics (6 atoms, 96 k-points, 48-point k-mesh for the optics, 64 bands, k·p interpolation between the k-points): 19 s on 4 vCPUs (Intel Xeon).", "r²SCAN+rVV10 single point with independent-particle optics (6 atoms, 96 k-points, 1 k-point for the optics, 21 empty bands): 14 s on 4 vCPUs (Intel Xeon).", "Together these used 4.3 vCPU-minutes."]}}